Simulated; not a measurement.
{"formula": "SnVO4", "space_group": "I4_1md", "property": "lattice thermal conductivity", "of": {"temperature_K": 300}, "method": {"name": "the phonons' Boltzmann equation with three-phonon, four-phonon and isotope scattering but none by spins, and wave-like tunnelling between branches, on forces from r²SCAN+U", "program": "The DFT code, phono3py 4.13 and FourPhonon 1.3, with our own scripts for the force constants", "known_error": "In our test of r²SCAN near 300 K on 7 crystals with such strongly damped phonons, it was typically a factor of 1.4 from the measured value, and mostly too low. None of those was a metal or a magnet, or held hydrogen."}, "notes": ["The crystal is taken as perfectly ordered, and any mixing of its elements on one kind of site, as in a solid solution, would usually lower the conductivity, and greatly if their masses differ widely.", "The conductivity is a mean over directions, for the perfect lattice as it is at 0 K, whether or not that survives to this temperature.", "The force constants were fitted to the forces in 58 randomly displaced supercells, with Born charges found by perturbation theory with PBEsol+U, on the crystal as relaxed in that, with a U of 2.4 eV on V.", "The strongest bonds set the cubic forces' share, which says little of a loosely held atom.", "The carriers' medians are weighted by the heat that each mode carries, and that of the free path needn't be the product of the other two. These medians follow whichever modes still carry the heat, so more scattering can raise them.", "Branches are counted from the lowest at each wavevector.", "The phonons' mesh has 686 wavevectors, and a listed mode's share of the heat is that of all its equivalent wavevectors together. The modes nearest Γ also stand for the longer waves that the mesh misses, so their shares, and those of the lowest frequencies, depend on the mesh.", "Tunnelling between branches is in the conductivity, and is left out of the shares of the heat and of the medians.", "The grains' walls are taken to scatter every phonon. The values by axis within one grain have the bulk crystal's tunnelling.", "An element's sites are numbered in the order in which the structure lists them.", "The heat capacity and the diffusivity too are the vibrations' alone.", "Wavevectors q are in the reciprocal axes of the conventional cell.", "The values leave out spin–orbit coupling.", "The remaining notes are on the crystal's structure and ground state.", "r²SCAN+U can choose the wrong magnetic order, or give one to a crystal that really has none.", "A U can give moments to a compound with one d electron that really has none, as it does the metal SrVO₃, and VO₂, whose ions really pair."], "caution": "Some of these results are doubtful; see the notes after them.", "structure": {"cell": {"a": 6.512, "c": 6.205}, "sites": [["Sn", "4a", 0, 0, 0], ["V", "4a", 0, 0, 0.4978], ["O", "8b", 0, 0.1907, 0.2625], ["O", "8b", 0, 0.2027, 0.742]], "relaxed_in": "r²SCAN+U (U = 1 eV on V)", "starting_structure": "a calculated one from the Alexandria database"}, "values": {"conductivity_W_per_m_K": 5.0, "conductivity_by_axis_W_per_m_K": {"a": 5.0, "b": 5.0, "c": 5.0}, "isotopically_pure_conductivity_W_per_m_K": 5.0, "conductivity_in_100_nm_grains_W_per_m_K": 3.8, "conductivity_by_axis_within_one_100_nm_grain_W_per_m_K": {"a": 3.6, "b": 3.6, "c": 4.2}, "frequency_below_which_heat_is_carried_in_100_nm_grains_cm-1": {"50%": 124, "90%": 313}, "percent_of_heat_by_the_lowest_three_branches_in_100_nm_grains": 53, "lattice_thermal_diffusivity_mm2_per_s": 1.8, "isochoric_heat_capacity_MJ_per_m3_K": 2.8, "heat_carriers": {"median_free_path_nm": 14, "median_speed_km_per_s": 3.8, "median_lifetime_ps": 3.1, "percent_of_heat_capacity_that_carries_half_the_heat": 0.74}, "frequency_below_which_heat_is_carried_cm-1": {"50%": 86, "90%": 270}, "percent_of_heat_by_frequency_cm-1": {"0 to 50": 26, "50 to 100": 33, "100 to 150": 12, "150 to 200": 11, "200 to 250": 6, "250 to 300": 4, "300 to 350": 3, "over 350": 5}, "percent_of_heat_by_branch": {"1": 23, "2": 26, "3": 16, "4": 4, "5": 5, "6": 4, "7 to 36": 21}, "modes_that_carry_the_most_heat": [{"branch": 2, "at": "q = (1/7, 0, 0)", "equivalent_wavevectors": 4, "frequency_cm-1": 33, "speed_km_per_s": 4.3, "lifetime_ps": 78, "percent_of_heat": 11.4}, {"branch": 1, "at": "q = (1/7, 1/7, 0)", "equivalent_wavevectors": 4, "frequency_cm-1": 46, "speed_km_per_s": 4.2, "lifetime_ps": 43, "percent_of_heat": 4.9}, {"branch": 3, "at": "q = (0, 0, 1/7)", "equivalent_wavevectors": 2, "frequency_cm-1": 66, "speed_km_per_s": 8.4, "lifetime_ps": 16, "percent_of_heat": 4.6}, {"branch": 1, "at": "q = (1/7, 0, 0)", "equivalent_wavevectors": 4, "frequency_cm-1": 20, "speed_km_per_s": 2.5, "lifetime_ps": 75, "percent_of_heat": 3.7}, {"branch": 3, "at": "q = (1/7, 0, 1/7)", "equivalent_wavevectors": 8, "frequency_cm-1": 88, "speed_km_per_s": 7.6, "lifetime_ps": 4.0, "percent_of_heat": 3.2}, {"branch": 3, "at": "q = (1/7, 0, 0)", "equivalent_wavevectors": 4, "frequency_cm-1": 64, "speed_km_per_s": 8.4, "lifetime_ps": 3.6, "percent_of_heat": 2.0}, {"branch": 1, "at": "q = (1/7, 0, 1/7)", "equivalent_wavevectors": 8, "frequency_cm-1": 37, "speed_km_per_s": 3.4, "lifetime_ps": 12, "percent_of_heat": 2.0}, {"branch": 2, "at": "q = (1/7, 0, 1/7)", "equivalent_wavevectors": 8, "frequency_cm-1": 51, "speed_km_per_s": 4.6, "lifetime_ps": 6.7, "percent_of_heat": 1.9}], "heat_capacity_weighted_anharmonic_linewidth_percent_of_frequency": 4.1, "cubic_forces_at_classical_thermal_displacements_percent_of_harmonic": 13, "four_phonon_percent_of_heat_carrying_phonons_scattering": 13, "tunnelling_percent_of_conductivity": 15}, "ground_state": {"method": "r²SCAN+U", "program": "dft", "energy_above_hull_meV_per_atom": 40, "magnetic_order": "antiferromagnetic"}, "notes_on_the_results": {"notes": ["The forces are those of the antiferromagnetic state that was calculated, at 0 K. Its spins or orbitals then have less symmetry than the crystal, so the fit averages the force constants over their domains, and misses the harmonic forces by 1.3%. Heat that the spins carry is left out, and so is their scattering of phonons. That scattering would lower the lattice's part, above all where the spins are disordered. In our test at 300 K, MnF₂, MnO and MnTe, and NiO and Fe₂O₃ with a U, came out at 0.7 to 1.4 times their measured conductivities, but Cr₂O₃ at 3.4 times.", "The conductivity would be 16% higher without four-phonon scattering, and 1% higher in the relaxation-time approximation.", "Our own correction for the longest sound waves, which phono3py's mesh samples poorly, gives 13% of the conductivity.", "Tunnelling isn't calculated again for the mean values without four-phonon scattering, with one isotope of each element and in grains, but is held at 0.74 W/(m K).", "By the fitted force constants, the lowest optical mode at Γ is 117 cm⁻¹, moving the atoms mostly perpendicular to c, with 65% of its kinetic energy on O (59% on O2), 18% on Sn and 17% on V; and the lowest mode of the waves that double the cell, at the zone-boundary point q = (0, 0, 1), is 66 cm⁻¹, moving the atoms mostly perpendicular to c, with 57% of its kinetic energy on Sn and 36% on V. But a separate calculation by frozen waves gave 92 cm⁻¹ for the lowest optical mode at Γ. So at least one of the two calculations is off there, and the conductivity may be too.", "At 300 K its phonons are strongly damped. Heat then also shifts their frequencies, which is left out, and can change the value by a third or more.", "A separate calculation of its harmonic spectrum, by frozen waves, found no imaginary mode at its own wavevectors.", "The remaining notes are on the crystal's structure and ground state.", "Another structure of this formula, one from the Materials Project in space group Cmmm, lies 13 meV per atom below the crystal."]}, "run_times": {"this_property": ["Drawing of randomly displaced supercells: 3 s on 4 vCPUs (AMD EPYC).", "r²SCAN+U single point, 62 runs (spin-polarised): from 35 s (72 atoms, 2×2×2 k-mesh) to 21 min (120 atoms, 18 k-points) on 16 vCPUs (AMD EPYC), summing to 1.8 h.", "PBEsol+U single point, 4 runs (24 atoms, spin-polarised): from 14 s (18 k-points, light settings) to 20 s (32 k-points) on 4 vCPUs (AMD EPYC), summing to 66 s.", "PBEsol+U single point (24 atoms, 144 k-points, spin-polarised): 19 s on 16 vCPUs (AMD EPYC).", "PBEsol+U search for the lowest filling of the orbitals, 2 runs (24 atoms, 16 k-points, spin-polarised, light settings): 14 to 72 s each on 4 vCPUs (AMD EPYC).", "PBEsol+U relaxation (24 atoms, 32 k-points, spin-polarised, 6 steps): 18 s on 16 vCPUs (AMD EPYC).", "PBEsol+U single point with band energies, 2 runs (24 atoms, 144 k-points, spin-polarised): 34 s (bands at 50 k-points) and 38 s (bands at 89 k-points) on 16 vCPUs (AMD EPYC).", "PBEsol+U DFPT permittivity and Born charges with their ground state (24 atoms, 96 k-points, 384-point k-mesh for the field's response in a reduced basis, spin-polarised): 11 min on 16 vCPUs (AMD EPYC).", "phono3py and FourPhonon, phonon Boltzmann transport with three-phonon scattering and randomly sampled four-phonon processes, after a fit of force constants to given forces (12 atoms, 686 three-phonon q-points): 3.1 min on 16 vCPUs (AMD EPYC).", "Together these used 33 vCPU-hours."]}}